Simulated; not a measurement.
{"material": "amorphous Ti₅₀Al₂₀Te₃₀ oxide", "family": "optical oxide films and glasses", "design": {"base": "Ti", "second": "Al", "second_percent": 20, "third": "Te", "third_percent": 30, "fourth": null, "fourth_percent": 0}, "nominal_atomic_percent": {"Al": 6.9, "O": 65.52, "Te": 10.34, "Ti": 17.24}, "method": "One cell of this glass, which learned potentials quenched from the melt and DFT then relaxed. One cell's values scatter about the glass's. Springs kept the hot anions from pairing. So fast a quench leaves more disorder than a real glass has, and the composition may really crystallise or unmix. VASP then calculated the cells in r²SCAN+rVV10 at one k-point, without spin. A learned potential proposes how the ions follow a strain or a field, and directions in which it slides are pinned. That can leave one cell's modulus a fifth too high. The moduli are Voigt's averages, an upper bound. Neighbours are counted within 1.32 times the cation's usual distance to its three nearest anions, and their means are over the cations. The mean bond length averages each kind of bond's median. The formation energy is from the elements' crystals and molecules, with no correction. The electrons' responses are plain r²SCAN's. The spectrum is of independent electrons on a finer mesh, with the empty bands raised by HSE06's shift. Tauc's line is fitted where α is 30,000 to 200,000 per cm, and no gap is given where it ends well below the cells' lowest transitions. The index is at 633 nm, from ε∞ in a finite field, with that spectrum's dispersion.", "check_against_measurements": {"summary": "Against measurements on dense films and bulk glasses of oxides and oxynitrides, this method's mean error, and its root-mean-square error in a change, were: density 1% low and 5% (45 cases); Young's modulus 18% low and 21% (29 cases); index 1% high and 3% (34 cases); dielectric constant κ 3% low and 37% (76 cases); Tauc gap 13% low and 23% (31 cases, and 1 with no value). Over amorphous materials of all sorts, they were 1% high and 2% for 50 bond lengths, and 1% high and 13% for 53 coordination numbers. No formation energy or thermal conductivity was compared.", "properties": {"density": {"bar": "met", "least_change_taken_as_resolved": "12%"}, "Young's modulus": {"bar": "missed, with an error in a change of 21% (23% among films), against a bar of 11% and 64% for predicting no change", "least_change_taken_as_resolved": "26%"}, "refractive index": {"bar": "missed, with an error in a change of 4.1% among films, against a bar of 3.5% and 19% for predicting no change", "least_change_taken_as_resolved": "7%"}, "dielectric constant κ": {"bar": "missed, with an error in a change of 37% (45% among films), against a bar of 15% and 90% for predicting no change", "least_change_taken_as_resolved": "57%"}, "Tauc gap": {"bar": "missed, with an error in a change of 23%, against a bar of 9% and 39% for predicting no change", "least_change_taken_as_resolved": "26%"}, "mean bond length": {"bar": "missed, with an error in a change of 2.7% among films, against a bar of 2% and 22% for predicting no change", "least_change_taken_as_resolved": "4%"}, "mean coordination number": {"bar": "missed, with an error in a change of 13% (15% among films), against a bar of 10% and 69% for predicting no change", "least_change_taken_as_resolved": "17%"}}}, "atoms_in_the_cell": {"Al": 6, "O": 63, "Te": 10, "Ti": 17}, "density_g_per_cm3": 4.328, "youngs_modulus_gpa": 92.208, "mean_coordination": 4.758, "mean_bond_length_angstrom": 1.915, "formation_energy_ev_per_atom": -2.592, "static_dielectric_constant": 17.806, "refractive_index": 2.171, "tauc_gap_ev": 3.839, "bulk_modulus_gpa": 66.592, "shear_modulus_gpa": 36.325, "electronic_dielectric_constant": 4.464, "hse06_gap_between_levels_at_gamma_ev": 3.904, "failures": [], "structure_from_the_learned_potential": {"cubic_cell_side_angstrom": 10.728, "positions_angstrom": {"Al": [[1.495, 6.119, 3.385], [7.404, 6.067, 10.007], [1.15, 2.181, 5.359], [9.424, 2.098, 3.052], [3.988, 0.914, 4.983], [2.913, 8.438, 7.954]], "O": [[3.717, 10.203, 1.414], [8.648, 5.273, 0.381], [6.973, 9.324, 5.78], [1.513, 7.972, 9.028], [6.298, 0.085, 8.391], [2.896, 5.94, 7.454], [2.937, 10.209, 8.447], [3.804, 3.719, 0.877], [1.161, 9.946, 0.393], [8.19, 7.045, 8.741], [4.784, 3.566, 3.181], [5.743, 1.399, 1.245], [5.496, 5.417, 7.749], [7.543, 4.407, 9.095], [0.311, 6.343, 1.979], [2.558, 7.538, 2.967], [10.369, 2.513, 4.494], [5.372, 7.034, 5.267], [8.87, 9.907, 10.18], [9.966, 3.252, 9.562], [7.576, 1.874, 10.184], [4.529, 9.106, 6.996], [1.115, 0.389, 5.865], [6.72, 3.8, 1.417], [1.686, 3.831, 6.052], [5.485, 0.848, 6.109], [1.905, 4.421, 2.868], [9.474, 2.838, 1.484], [3.263, 10.072, 4.582], [7.402, 10.104, 2.37], [10.513, 6.441, 7.48], [7.899, 2.14, 7.287], [2.281, 1.83, 1.287], [7.749, 2.511, 3.624], [5.207, 8.769, 3.13], [7.594, 7.444, 0.515], [9.409, 8.634, 1.869], [8.682, 10.206, 7.553], [1.895, 8.459, 6.507], [8.298, 6.515, 3.014], [8.436, 0.911, 5.254], [3.269, 1.345, 6.754], [0.271, 2.088, 7.178], [1.74, 2.085, 9.149], [4.474, 1.344, 9.501], [5.619, 5.71, 10.427], [2.54, 5.847, 10.364], [0.345, 10.412, 8.558], [8.914, 4.54, 4.558], [0.338, 6.223, 4.718], [3.718, 3.862, 9.007], [10.417, 7.122, 10.418], [7.0, 3.995, 6.015], [9.717, 4.12, 6.82], [2.658, 2.043, 4.229], [5.033, 6.159, 2.497], [3.02, 5.942, 4.665], [6.118, 9.838, 0.271], [0.293, 9.063, 3.97], [9.872, 0.432, 2.741], [8.112, 6.673, 5.705], [4.113, 7.615, 9.012], [5.161, 0.936, 3.559]], "Te": [[3.365, 4.761, 6.082], [6.104, 7.967, 6.748], [0.412, 3.737, 8.158], [9.414, 0.527, 8.923], [9.93, 7.83, 8.613], [7.301, 5.56, 4.345], [9.207, 9.603, 3.554], [6.353, 3.667, 7.823], [1.935, 10.691, 1.861], [1.632, 7.454, 0.14]], "Ti": [[5.235, 4.822, 1.291], [8.592, 3.408, 0.084], [4.558, 0.238, 7.713], [9.854, 5.787, 5.85], [7.307, 0.326, 6.505], [6.146, 2.418, 2.739], [4.064, 5.857, 9.11], [3.251, 2.601, 10.108], [7.829, 9.188, 0.773], [5.401, 10.294, 2.225], [1.662, 9.507, 5.133], [6.134, 0.79, 10.213], [8.642, 2.807, 5.643], [4.233, 7.325, 3.612], [2.962, 3.107, 2.63], [9.326, 6.667, 1.525], [1.678, 0.708, 7.8]]}}, "structure_relaxed_by_dft": {"cubic_cell_side_angstrom": 10.774, "positions_angstrom": {"Al": [[1.5, 6.13, 3.415], [7.44, 6.076, 10.049], [1.153, 2.192, 5.361], [9.43, 2.1, 3.077], [4.013, 0.917, 5.004], [2.938, 8.57, 7.993]], "O": [[3.749, 10.258, 1.403], [8.686, 5.289, 0.385], [6.964, 9.391, 5.815], [1.556, 8.046, 9.066], [6.31, 0.114, 8.435], [2.895, 5.851, 7.477], [2.967, 10.317, 8.502], [3.826, 3.742, 0.902], [1.199, 9.992, 0.385], [8.26, 7.041, 8.784], [4.791, 3.547, 3.217], [5.754, 1.399, 1.264], [5.534, 5.422, 7.781], [7.549, 4.405, 9.156], [0.279, 6.334, 2.041], [2.572, 7.531, 2.959], [10.396, 2.504, 4.513], [5.358, 7.11, 5.318], [8.94, 9.875, 10.206], [9.975, 3.244, 9.589], [7.618, 1.849, 10.256], [4.537, 9.226, 7.009], [1.113, 0.406, 5.886], [6.73, 3.81, 1.4], [1.682, 3.846, 6.023], [5.507, 0.913, 6.162], [1.925, 4.436, 2.898], [9.473, 2.85, 1.504], [3.257, 10.128, 4.614], [7.411, 10.095, 2.389], [10.571, 6.406, 7.552], [7.949, 2.141, 7.319], [2.315, 1.837, 1.278], [7.763, 2.555, 3.646], [5.179, 8.788, 3.134], [7.617, 7.467, 0.496], [9.444, 8.649, 1.885], [8.708, 10.258, 7.592], [1.923, 8.515, 6.546], [8.313, 6.507, 3.003], [8.452, 0.933, 5.273], [3.262, 1.368, 6.773], [0.296, 2.114, 7.209], [1.761, 2.109, 9.18], [4.498, 1.383, 9.561], [5.643, 5.749, 10.459], [2.597, 5.935, 10.399], [0.349, 10.464, 8.559], [8.959, 4.564, 4.601], [0.338, 6.27, 4.753], [3.766, 3.885, 9.082], [10.507, 7.112, 10.441], [7.059, 4.025, 6.078], [9.757, 4.12, 6.855], [2.678, 2.045, 4.238], [5.066, 6.146, 2.54], [3.012, 5.966, 4.705], [6.162, 9.88, 0.27], [0.309, 9.139, 3.955], [9.843, 0.427, 2.74], [8.195, 6.734, 5.705], [4.156, 7.637, 8.923], [5.203, 0.914, 3.588]], "Te": [[3.36, 4.733, 6.07], [6.073, 8.058, 6.78], [0.377, 3.746, 8.21], [9.464, 0.478, 8.98], [9.982, 7.818, 8.643], [7.367, 5.608, 4.383], [9.261, 9.622, 3.557], [6.377, 3.686, 7.86], [1.984, 10.742, 1.845], [1.656, 7.522, 0.107]], "Ti": [[5.258, 4.862, 1.268], [8.596, 3.415, 0.095], [4.588, 0.301, 7.758], [9.902, 5.809, 5.883], [7.345, 0.342, 6.54], [6.157, 2.431, 2.75], [4.082, 5.88, 9.086], [3.26, 2.626, 10.166], [7.86, 9.202, 0.767], [5.446, 10.32, 2.259], [1.659, 9.564, 5.166], [6.153, 0.797, 10.283], [8.674, 2.818, 5.686], [4.236, 7.327, 3.632], [2.983, 3.117, 2.634], [9.384, 6.668, 1.531], [1.686, 0.743, 7.816]]}}, "run_times": ["melt and quench on the learned potential PET-MAD-S 1.6, 6 runs (96 to 101 atoms): 4,195 to 7,969 s each on 4 vCPUs (AMD EPYC, Intel Xeon).", "r²SCAN+rVV10 relaxation in VASP, 6 runs (96 to 101 atoms): 754 to 5,661 s each on 16 vCPUs (AMD EPYC, Intel Xeon).", "r²SCAN response to a field in VASP, 4 runs (96 to 101 atoms): 793 to 1,980 s each on 16 vCPUs (AMD EPYC, Intel Xeon).", "r²SCAN+rVV10 force constants in VASP, 4 runs (96 to 101 atoms): 547 to 1,078 s each on 16 vCPUs (AMD EPYC, Intel Xeon).", "r²SCAN+rVV10 elastic constants in VASP, 6 runs (96 to 101 atoms): 702 to 1,360 s each on 16 vCPUs (AMD EPYC, Intel Xeon).", "HSE06 levels in VASP, 4 runs (96 to 101 atoms): 218 to 634 s each on 16 vCPUs (AMD EPYC, Intel Xeon).", "r²SCAN optical spectrum in VASP, 4 runs (96 to 101 atoms): 482 to 919 s each on 16 vCPUs (AMD EPYC, Intel Xeon)."]}